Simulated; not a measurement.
{"formula": "NaReO4", "space_group": "I4_1/a", "property": "electronic permittivity and Born charges", "method": {"name": "HSE06 perturbation theory, with the ions held, on the structure from r²SCAN", "program": "dft", "known_error": "In our tests of HSE06 on 19 crystals without moments, the electronic permittivity was typically 2% from the measured one, and at worst 35% too low."}, "notes": ["The indices and the reflectance, at normal incidence, hold well below the gap and above the vibrations, and the polarisability is by Clausius and Mossotti's relation. A single permittivity is a mean over directions, and the single index and the reflectance follow from the mean electronic permittivity. The principal indices are listed lowest first, and the birefringence is their spread.", "Tensors have x along a and y in the plane of a and b, and a Born tensor is that of the atom at its site's listed position, with a row for each direction of the field.", "The structure's stability wasn't tested in HSE06.", "The values leave out spin–orbit coupling.", "The remaining notes are on the crystal's structure and ground state.", "The gap in r²SCAN is typically 20 to 30% too narrow, by our tests."], "structure": {"origin_choice": 2, "cell": {"a": 5.345, "c": 11.575}, "sites": [["Na", "4a", 0, 0.25, 0.125], ["Re", "4b", 0, 0.25, 0.625], ["O", "16f", 0.1351, 0.0188, 0.7094]], "relaxed_in": "r²SCAN", "starting_structure": "a calculated one from the Materials Project"}, "values": {"electronic_permittivity": 2.86, "refractive_index": 1.69, "principal_refractive_indices": [1.67, 1.67, 1.734], "birefringence": 0.064, "reflectance_below_the_gap": 0.066, "electronic_polarisability_Å3_per_formula_unit": 7.56, "electronic_permittivity_tensor": [[2.79, 0, 0], [0, 2.79, 0], [0, 0, 3.01]], "born_charges_e": [{"site": "Na", "mean": 1.34, "tensor": [[1.39, -0.07, 0], [0.07, 1.39, 0], [0, 0, 1.25]]}, {"site": "Re", "mean": 3.91, "tensor": [[3.62, 0.21, 0], [-0.21, 3.62, 0], [0, 0, 4.49]]}, {"site": "O", "mean": -1.31, "tensor": [[-1.07, 0.47, -0.62], [0.54, -1.43, 0.55], [-0.53, 0.69, -1.44]]}]}, "ground_state": {"method": "r²SCAN", "program": "dft", "energy_above_hull_meV_per_atom": 0, "magnetic_order": "none"}, "run_times": {"this_property": ["HSE06 single point (12 atoms, 16 k-points): 8 s on 16 vCPUs (AMD EPYC).", "HSE06 DFPT permittivity and Born charges with their ground state (12 atoms, 16 k-points, further k-points of its own for the field's response): 27 s on 16 vCPUs (AMD EPYC).", "Together these used 9.3 vCPU-minutes."]}}